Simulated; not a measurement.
{"formula": "Sc2In3NpSe6", "space_group": "C2/m", "property": "relaxed structure and formation energy", "method": {"name": "r²SCAN+rVV10", "program": "dft", "known_error": "On compounds of Pa to Cm in our tests, with or without rVV10, it missed over 50 measured formation enthalpies by 0.07 to 0.08 eV per atom and 147 volumes by 2.2% on average."}, "notes": ["A learned potential took the relaxation's first steps, and DFT finished it. No distortion of lower symmetry was looked for, except any that an order of spins or orbitals brings, so the crystal may be unstable against one.", "The values with spin–orbit coupling rest on a further run, with no atom moved and the spins started along c. All the others leave it out. With Pa to Cm we haven't tested the coupling's effect on the formation energy against measurement, and it can differ much between functionals and between programs.", "The hull is built from a list of measured and predicted phases of these elements, in the same method. Most of those were relaxed by a learned potential and then loosely by DFT, which in a few left the potential's cell as it was.", "In our tests the cohesive energies of 22 transition metals missed by 0.4 eV per atom on average, and a compound carries its elements' errors in proportion.", "In our tests the cohesive energies of Th to Cm missed by up to 1 eV per atom.", "A label such as In1 counts that element's sites, in the structure's order.", "Our list of phases has no other structure of this formula, so none was compared.", "A partly filled 5f shell has several states in r²SCAN, and a calculation can end in one that is up to 0.1 eV per atom above the lowest, with another gap and another ranking of the magnetic orders.", "The moments on neptunium are the spins alone, without the orbital moment, which opposes the spin and is usually as large or larger. The real moments on neptunium, and their order, may be quite different, or they may vanish.", "Neptunium has no stable isotope, so this crystal is radioactive.", "r²SCAN+rVV10 can choose the wrong magnetic order, or give one to a crystal that really has none."], "caution": "Some of these results are doubtful; see the notes after them.", "values": {"formation_energy_eV_per_atom": -1.317, "energy_above_hull_meV_per_atom": null, "cohesive_energy_eV_per_atom": 4.44, "band_gap_eV": 0.72, "gap_is_direct": true, "least_direct_gap_eV": 0.72, "density_g_per_cm3": 5.98, "volume_Å3_per_atom": 26.5, "magnetic_order": "antiferromagnetic", "kind_of_order_is_decided_in_this_method": false, "net_moment_μB_per_formula_unit": 0.0, "formation_energy_with_spin_orbit_eV_per_atom": -1.298, "band_gap_with_spin_orbit_eV": 0.65, "dimensions_of_bonding": 3, "is_polar": false, "nearest_neighbours_Å": {"Sc–Se": 2.72, "Np–Se": 2.89, "In–Se": 3.15}, "neighbours": {"Sc": "6 Se (2 at 2.72, 2 at 2.74 and 2 at 2.75 Å) [ScSe₆ octahedron, angles 85 to 93°]", "In1": "6 Se (2 at 3.15 and 4 at 3.27 Å) [InSe₆ octahedron, angles 75 to 105°]", "In2": "6 Se (2 at 3.16, 2 at 3.26 and 2 at 3.27 Å) [InSe₆ octahedron, angles 75 to 107°]", "Np": "6 Se (2 at 2.89 and 4 at 2.91 Å) [NpSe₆ octahedron, angles 86 to 94°]", "Se1": "2 Sc at 2.72 Å, 1 Np at 2.89 Å and 3 In (1 at 3.15 and 2 at 3.26 Å)", "Se2": "2 Sc at 2.74 and 2.75 Å, 1 Np at 2.91 Å and 3 In (1 at 3.16 and 2 at 3.27 Å)"}, "shortest_distances_of_other_pairs_Å": {"In–In": 3.88}, "lowest_mixture_of_other_formulas": null, "energy_above_that_mixture_meV_per_atom": null}, "structure": {"cell": {"a": 6.96, "b": 12.018, "c": 7.946, "beta": 106.87}, "sites": [["Sc", "4g", 0, 0.1669, 0], ["In", "2c", 0, 0, 0.5], ["In", "4h", 0, 0.3384, 0.5], ["Np", "2b", 0, 0.5, 0], ["Se", "4i", 0.2137, 0, 0.2005], ["Se", "8j", 0.2451, 0.3236, 0.2066]], "relaxed_in": "r²SCAN+rVV10", "before_relaxation": {"source": "a calculated one from the Alexandria database", "space_group": "C2/m", "cell": {"a": 6.98, "b": 12.069, "c": 8.031, "beta": 106.83}, "sites": [["Sc", "4g", 0, 0.167, 0], ["In", "2c", 0, 0, 0.5], ["In", "4h", 0, 0.3371, 0.5], ["Np", "2b", 0, 0.5, 0], ["Se", "4i", 0.2181, 0, 0.2], ["Se", "8j", 0.2421, 0.3259, 0.2037]]}}, "notes_on_the_results": {"notes": ["Through its 6 Se, Sc shares edges with 3 Sc, 6 In and 3 Np, and corners with 6 In. Through its 6 Se, each In shares edges with 4 Sc, 6 In and 2 Np, and corners with 4 Sc and 2 Np. Through its 6 Se, Np shares edges with 6 Sc and 6 In, and corners with 6 In.", "The formation energy is relative to hcp Sc (ferromagnetic in r²SCAN+rVV10, unlike the real metal; the moments lower that metal by about 40 meV per Sc atom), fcc In, α-Np and trigonal Se.", "The magnetic order is undecided, since the lowest states are too close to rank with confidence.", "The gap depends on the order: in r²SCAN+rVV10 and on the same k-points, another state, with a net moment of 4.0 μB per formula unit, has a gap that is 0.10 eV narrower.", "Its gap is called direct or indirect in the zone of the magnetic cell, which is twice as large as the crystal's primitive cell and folds its bands. r²SCAN puts the filled 5f levels of neptunium too high and the empty ones too low, so the real gap may be much wider than r²SCAN's.", "Spin–orbit coupling changes the gap by at most a third, and on average narrows the direct gaps by under a third of the least one, so the bands are taken not to be inverted by it. Its band edges weren't searched for again with spin–orbit coupling, so its gap with that may be too wide.", "A run with spin–orbit coupling can settle in several states, so it was started both afresh and from the saved density of a run without the coupling. The start from the density gives the values with the coupling, since it ended 7 meV per Np atom below the fresh start, which had a gap of 0.56 eV. These starts can't rule out a still lower state. Each run that read the density was on the DFT code, and its time includes a repeat of the run that saved it."]}, "run_times": {"relaxation_and_ground_state": ["The learned potential PET-OMat, first guess at the structure, which DFT may not use (12 atoms): 12 s on 4 vCPUs (AMD EPYC).", "r²SCAN+rVV10 single point, 6 runs (12 atoms, spin-polarised): from 1.7 min (24 k-points, light settings) to 3.4 min (30 k-points) on 4 vCPUs (Intel Xeon), summing to 14 min.", "r²SCAN+rVV10 single point, 6 runs (24 atoms, spin-polarised): from 19 s (12 k-points, light settings) to 20 min (90 k-points) on 16 vCPUs (Intel Xeon), summing to 24 min.", "r²SCAN+rVV10 relaxation, 7 runs (spin-polarised): from 2.5 min (24 atoms, 40 k-points, 5 steps) to 22 min (24 atoms, 20 k-points, 6 steps) on 16 vCPUs, summing to 48 min.", "r²SCAN+rVV10 relaxation, 2 runs (24 atoms, spin-polarised): 8.3 min (90 k-points, 2 steps) and 14 min (40 k-points, 7 steps) on 32 vCPUs (Intel Xeon).", "r²SCAN+rVV10 single point with band energies, 4 runs (24 atoms, spin-polarised): from 5.3 min (18 k-points, bands at 11 k-points) to 20 min (80 k-points, bands at 98 k-points) on 16 vCPUs, summing to 50 min.", "r²SCAN+rVV10+SOC single point with band energies (24 atoms, 18 k-points, bands at 11 k-points): 26 min on 16 vCPUs (Intel Xeon).", "r²SCAN+rVV10+SOC single point with band energies (24 atoms, 18 k-points, bands at 11 k-points): 27 min on 32 vCPUs (Intel Xeon).", "Together these used 67 vCPU-hours."]}}